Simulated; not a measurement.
{"formula": "(N2H5)2(C6O4Cl2)", "space_group": "P2_1/c", "property": "spin–orbit splittings at the band edges", "method": {"name": "r²SCAN with spin–orbit coupling", "program": "dft", "known_error": "In our tests on 11 semiconductors with no atom heavier than tellurium, r²SCAN's split-off energies were typically 5% under the measured ones (in Carrier and Wei, arXiv:cond-mat/0403409), while its gaps are usually too narrow, and its spin splittings have had only one test against measurement (Sakano et al., arXiv:1205.3005)."}, "notes": ["The bands, and so the gap, were made self-consistent with spin–orbit coupling, with no atom moved.", "The crystal has an inversion, which with time reversal keeps every level twofold, so no band's spins are split.", "Coordinates of k are in the reciprocal axes of the conventional cell."], "caution": "The crystal's structure or ground state is in some doubt; see the notes after the results.", "values": {"r²SCAN_gap_without_the_coupling_eV": 1.67, "r²SCAN_gap_with_the_coupling_eV": 1.67, "valence_top_at": "zone-boundary point k = (0, 0.5, 0.5)", "conduction_bottom_at": "near k = (0, 0.42, 0)", "valence_spin_splitting_meV": 0, "valence_spin_splitting_coefficient_α_eV_Å": 0, "conduction_spin_splitting_meV": 0, "conduction_spin_splitting_coefficient_α_eV_Å": 0}, "structure": {"cell": {"a": 7.656, "b": 4.839, "c": 13.053, "beta": 100.64}, "sites": [["C", "4e", 0.0236, 0.2159, 0.0771], ["C", "4e", 0.1396, 0.5764, 0.4442], ["C", "4e", 0.1633, 0.16, 0.0248], ["H", "4e", 0.2821, 0.222, 0.2706], ["H", "4e", 0.3301, 0.5626, 0.8388], ["H", "4e", 0.3895, 0.5889, 0.1009], ["H", "4e", 0.4315, 0.6228, 0.6803], ["H", "4e", 0.4611, 0.1675, 0.9214], ["O", "4e", 0.2712, 0.6273, 0.4037], ["O", "4e", 0.3089, 0.216, 0.5373], ["N", "4e", 0.381, 0.0824, 0.2946], ["N", "4e", 0.484, 0.7321, 0.1351], ["Cl", "4e", 0.0493, 0.0162, 0.6678]], "relaxed_in": "r²SCAN+rVV10", "starting_structure": "a measured one from the Crystallography Open Database"}, "ground_state": {"method": "r²SCAN+rVV10", "program": "dft", "energy_above_hull_meV_per_atom": 303, "magnetic_order": "none"}, "notes_on_the_results": {"notes": ["Without the coupling, neither edge is a threefold level that lies clear of the other bands, so no split-off energy is given.", "The remaining notes are on the crystal's structure and ground state.", "In our tests on crystals of molecules, so narrow a gap in r²SCAN+rVV10 was typically 25 to 40% narrower than HSE06's, which may itself be too narrow."]}, "run_times": {"this_property": ["r²SCAN single point, 2 runs (52 atoms): 6 s (24 k-points) and 12 s (80 k-points) on 16 vCPUs (AMD EPYC).", "r²SCAN single point with band energies, 3 runs (52 atoms, 24 k-points): from 8 s (bands at 33 k-points) to 15 s (bands at 72 k-points) on 16 vCPUs (AMD EPYC), summing to 31 s.", "r²SCAN+SOC single point with band energies (52 atoms, 24 k-points, with a search for the band edges over many further k-points): 26 s on 16 vCPUs (AMD EPYC).", "Together these used 20 vCPU-minutes."]}}